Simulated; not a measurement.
{"formula": "CdGeAs2", "space_group": "I-42d", "property": "a calculation that gave no result", "of": {"calculation": "band gap's change with temperature"}, "method": {"name": "the non-adiabatic theory of Allen, Heine and Cardona, with r²SCAN's electrons and harmonic phonons from displaced atoms in a supercell", "program": "dft"}, "caution": "The crystal's structure or ground state is in some doubt; see the notes after the results.", "structure": {"cell": {"a": 5.957, "c": 11.236}, "sites": [["Cd", "4a", 0, 0, 0], ["Ge", "4b", 0, 0, 0.5], ["As", "8d", 0.2784, 0.25, 0.125]], "relaxed_in": "r²SCAN+rVV10", "starting_structure": "a calculated one from the Materials Project"}, "ground_state": {"method": "r²SCAN+rVV10", "program": "dft", "energy_above_hull_meV_per_atom": 0, "magnetic_order": "none"}, "notes_on_the_results": {"notes": ["The long polar waves need the crystal's Born charges, which couldn't be had. In r²SCAN the least direct gap is under our limit of 0.3 eV, below which the response to a field may not be converged.", "The remaining notes are on the crystal's structure and ground state.", "In r²SCAN+rVV10, a gap as narrow as this crystal's is often half the real one, or less."]}, "run_times": {"this_calculation": ["r²SCAN single point (8 atoms, 200 k-points): 10 s on 4 vCPUs (AMD EPYC).", "r²SCAN DFPT permittivity and Born charges with their ground state (8 atoms, 200 k-points, further k-points of its own for the field's response): 86 s on 16 vCPUs (AMD EPYC).", "The learned potential PET-OMAD, relaxation, and quasi-harmonic phonons in supercells (8-atom unit cell): 2.3 min on 4 vCPUs (AMD EPYC).", "r²SCAN+rVV10 single point, 7 runs (8 atoms, 200 k-points): 12 to 15 s each on 4 vCPUs (AMD EPYC), summing to 92 s.", "r²SCAN+rVV10 single point with band energies, 7 runs (8 atoms, 147 k-points, bands at 70 k-points): 19 to 25 s each on 4 vCPUs (AMD EPYC), summing to 2.6 min.", "The learned potential PET-MAD, relaxation, and quasi-harmonic phonons in supercells (8-atom unit cell): 3.4 min on 4 vCPUs (AMD EPYC).", "Together these used 63 vCPU-minutes."]}}